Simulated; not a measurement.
{"formula": "Na3Pb2NpS6", "space_group": "C2/m", "property": "band gap", "method": {"name": "HSE06, without phonons or spin–orbit coupling", "program": "dft", "known_error": "We have no test on such magnets, and in our tests on four magnetic dioxides of actinides HSE06 missed the measured gap by 0.3 eV on average."}, "notes": ["Whether the gap is direct is judged in the zone of the magnetic cell, which is twice as large as the crystal's primitive cell and folds its bands.", "Spin–orbit coupling, which is left out, splits a partly filled f shell, and may change this gap markedly.", "The remaining notes are on the crystal's structure and ground state.", "A partly filled 5f shell has several states in r²SCAN, and a calculation can end in one that is up to 0.1 eV per atom above the lowest, with another gap and another ranking of the magnetic orders.", "The ground state's moments on neptunium are the spins alone, without the orbital moments that spin–orbit coupling brings. The real moments on neptunium, and their order, may be quite different, or they may vanish.", "r²SCAN puts the filled 5f levels of neptunium too high and the empty ones too low, so the real gap may be much wider than r²SCAN's.", "r²SCAN can choose the wrong magnetic order, or give one to a crystal that really has none."], "values": {"band_gap_eV": 1.31, "gap_type": "direct", "least_direct_gap_eV": 1.31, "band_gap_with_spin_orbit_eV": null}, "structure": {"cell": {"a": 7.198, "b": 12.407, "c": 6.94, "beta": 110.13}, "sites": [["Na", "2a", 0, 0, 0], ["Na", "4g", 0, 0.3277, 0], ["Pb", "4h", 0, 0.1688, 0.5], ["Np", "2d", 0, 0.5, 0.5], ["S", "4i", 0.2783, 0, 0.7268], ["S", "8j", 0.2322, 0.3486, 0.7376]], "relaxed_in": "r²SCAN", "starting_structure": "a calculated one from the Alexandria database"}, "ground_state": {"method": "r²SCAN", "program": "dft", "energy_above_hull_meV_per_atom": 17, "band_gap_eV": 0.7, "band_gap_with_spin_orbit_eV": 0.59, "magnetic_order": "antiferromagnetic"}, "notes_on_the_results": {"notes": ["HSE06 with spin–orbit coupling isn't set up here for magnets. The change that the coupling makes in r²SCAN would leave a gap of 1.20 eV, but what it does to this partly filled shell there needn't hold in HSE06."]}, "run_times": {"this_property": ["HSE06 single point with band energies, 2 runs (24 atoms, 12 k-points, bands at 8 k-points, spin-polarised): 39 to 76 min each on 16 vCPUs (AMD EPYC).", "PBEsol+U single point, 2 runs (24 atoms, 6 k-points, spin-polarised): 13 s to 4.6 min each on 4 vCPUs (AMD EPYC).", "PBEsol+U search for the lowest filling of the orbitals (24 atoms, 6 k-points, spin-polarised, light settings): 4.2 min on 4 vCPUs (AMD EPYC).", "Together these used 31 vCPU-hours."]}}